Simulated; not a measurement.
{"formula": "Cs2AgBiBr6", "space_group": "Fm-3m", "property": "the optical frequencies, with the atoms that move in each", "method": {"name": "lattice dynamics at Γ, starting from the crystal as relaxed in rev-vdW-DF2", "program": "VASP 6.6.1", "run_in": "rev-vdW-DF2", "as_run": ["VASP calculated the vibrations at Γ from displacements in rev-vdW-DF2, for the relaxed crystal."], "in_general": "The harmonic frequencies at the zone centre of the primitive cell are calculated in the ground state's own method and magnetic order, for a metal or an insulator. They leave out the longitudinal shift, anharmonicity and the rest of the zone, so they can't show that a crystal is stable. Against 15 or more crystals' measurements, r²SCAN's and HSE06's highest frequency was typically 2 or 3% off, more if soft. Our DFT code gives the force constants, or VASP the forces on displaced atoms, from which our own scripts take them. The scripts impose the crystal's symmetry and the acoustic sum rule, and find the modes."}, "notes": ["VASP calculated the vibrations at Γ from displacements in rev-vdW-DF2, for the relaxed crystal."], "caution": "Some of these results are doubtful; see the notes after them.", "structure": {"cell": {"a": 11.291}, "sites": [["Cs", "8c", 0.25, 0.25, 0.25], ["Ag", "4a", 0, 0, 0], ["Bi", "4b", 0.5, 0.5, 0.5], ["Br", "24e", 0.2468, 0, 0]], "relaxed_in": "rev-vdW-DF2", "starting_structure": "a calculated one from the Materials Project"}, "values": {"lowest_optical_vibration_at_Γ_in_cm⁻¹": -20, "highest_vibration_at_Γ_without_the_longitudinal_shift_in_cm⁻¹": 173}, "notes_on_the_results": {"notes": ["Optical vibrations at Γ in cm⁻¹, each with the element that has the largest share of its kinetic energy: 20i (×3, 100% Br), 35 (×3, 99% Cs), 36 (×3, 68% Cs), 41 (×3, 100% Br), 50 (×3, 68% Br), 66 (×3, 99% Br), 99 (×3, 59% Ag), 133 (×2, 100% Br), 144 (×3, 72% Br), 173 (100% Br). In a polar crystal these are the transverse frequencies.", "The lowest frequency is too near zero to tell whether the crystal would distort, since for such a vibration a real one under 20 cm⁻¹ can't be told from an imaginary one.", "With an imaginary vibration, no element's frequency in step with its copies is given, nor the root mean square of all."], "on_the_method": {"caveats": ["The lowest frequency is too near zero to tell whether the crystal would distort, since for such a vibration a real one under 20 cm⁻¹ can't be told from an imaginary one."]}}, "run_times": {"this_calculation": ["VASP, rev-vdW-DF2 forces in one displaced cell for Γ phonons, 6 runs (10 atoms, 4×4×4 k-mesh): 1.8 to 6.7 min each on 16 vCPUs (AMD EPYC), summing to 21 min."]}}